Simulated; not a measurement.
{"formula": "Tl2TcClF5", "space_group": "I4mm", "property": "electric field gradients and quadrupole couplings", "method": {"name": "r²SCAN", "program": "dft", "known_error": "In our tests on 74 crystals, none a known magnet or with a U, 83 quadrupole couplings lay typically 10% from the measured ones, but small ones can be far off, and in four salts with nearly degenerate d orbitals Fe's Mössbauer splittings were mostly 1.6 to 3 times too large."}, "notes": ["The gradients are for atoms at rest. Vzz is the tensor's principal value of largest size. A coupling is the size of eQVzz/h, for the isotope's tabulated quadrupole moment Q (Stone, IAEA, INDC(NDS)-0833, 2021). A site's number counts its element's sites in the structure's order.", "Spin–orbit coupling is left out, which can move the gradients at and beside Tl. In our tests it moved some heavy elements' by next to nothing, and Bi's in Bi₂Se₃ by over half.", "We haven't compared a gradient at Tl with measurement, so the known error doesn't cover it.", "The gradients are those of the magnetic state, whose order, uneven filling of the orbitals or slight distortion can give a site a gradient or an asymmetry that the structure's symmetry forbids. Where it makes a site's atoms differ, the largest is given. An NQR line leaves out the hyperfine field of that order, which would split it.", "The remaining notes are on the crystal's structure and ground state.", "With spin–orbit coupling a gap in r²SCAN is usually too narrow, so it needn't be nearer the real one than the gap without.", "r²SCAN can choose the wrong magnetic order, or give one to a crystal that really has none."], "caution": "The crystal's structure or ground state is in some doubt; see the notes after the results.", "structure": {"cell": {"a": 6.467, "c": 8.357}, "sites": [["Tl", "4b", 0, 0.5, 0], ["Tc", "2a", 0, 0, 0.2481], ["Cl", "2a", 0, 0, 0.9665], ["F", "2a", 0, 0, 0.4794], ["F", "8c", 0.2124, 0.2124, 0.2501]], "relaxed_in": "r²SCAN", "starting_structure": "a calculated one from the Alexandria database"}, "values": {"sites": {"Tl": {"Vzz_1e21_V_per_m2": -7.99, "asymmetry": 0.05}, "Tc": {"Vzz_1e21_V_per_m2": 2.69, "asymmetry": 0.0, "isotope": "99Tc", "quadrupole_coupling_size_MHz": 8.4, "highest_NQR_line_MHz": 1.4}, "Cl": {"Vzz_1e21_V_per_m2": 10.2, "asymmetry": 0.0, "Vzz_axis": "along c (towards a neighbouring Tc)", "isotope": "35Cl", "quadrupole_coupling_size_MHz": 20.1, "highest_NQR_line_MHz": 10.0}, "F1": {"Vzz_1e21_V_per_m2": 9.99, "asymmetry": 0.0}, "F2": {"Vzz_1e21_V_per_m2": 9.01, "asymmetry": 0.09}}}, "ground_state": {"method": "r²SCAN", "program": "dft", "energy_above_hull_meV_per_atom": 34, "magnetic_order": "antiferromagnetic"}, "notes_on_the_results": {"notes": ["By Löwdin's projections, Cl's p orbital along the axis of Vzz holds 1.68 electrons, and the two across it 1.83 each on average. These counts move charge from anions to cations, so they compare only between sites with like neighbours, and to about 0.03 electron. In our tests an imbalance of under 0.2 electron followed the gradient poorly.", "The remaining notes are on the crystal's structure and ground state.", "Without a U, the gap in r²SCAN of a compound with moments on an open d shell can be several times too narrow."]}, "run_times": {"this_property": ["r²SCAN single point with electric field gradients (18 atoms, 96 k-points, spin-polarised): 50 s on 4 vCPUs (Intel Xeon).", "r²SCAN single point (18 atoms, 96 k-points, spin-polarised): 63 s on 4 vCPUs (Intel Xeon).", "Together these used 7.5 vCPU-minutes."]}}